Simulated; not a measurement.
{"formula": "RbGaZrCl6", "space_group": "P-31c", "property": "effective masses", "method": {"name": "r²SCAN+rVV10 without spin–orbit coupling or phonons, as the bare bands' conductivity masses, averaged over each edge's carriers at 300 K", "program": "The DFT code and BoltzTraP2 26.3.1"}, "notes": ["A carrier's mass is the harmonic mean over directions.", "The distance to the next band is the least at one k-point, among the states within 0.1 eV of the edge.", "Spin–orbit coupling splits a degenerate valence top, and can make the holes' density-of-states mass lighter.", "Values are capped at 50 mₑ. A heavier mass is only rough, and the interpolation's noise can make it far too light.", "Coordinates of k are in the reciprocal axes of the conventional cell.", "The remaining notes are on the crystal's structure and ground state.", "The gap of a halide in r²SCAN+rVV10 is typically 25 to 35% too narrow, by our tests."], "caution": "Some of these results are doubtful; see the notes after them.", "values": {"electron_mass_mₑ": 19, "electron_masses_by_direction_mₑ": {"in the ab plane": 18, "along c": 23}, "electron_density_of_states_mass_mₑ": 25, "effective_density_of_conduction_states_at_300_K_per_cm3": 3e+21, "conduction_bottom_at": "Γ", "distance_to_the_next_conduction_band_eV": 0.0, "hole_mass_mₑ": 15, "hole_masses_by_direction_mₑ": {"in the ab plane": 10, "along c": "over 50"}, "hole_density_of_states_mass_mₑ": 20, "effective_density_of_valence_states_at_300_K_per_cm3": 2.2e+21, "valence_top_at": "near k = (0.33, 0.33, 0.37)", "distance_to_the_next_valence_band_eV": 0.0}, "structure": {"cell": {"a": 7.272, "c": 12.571}, "sites": [["Rb", "2b", 0, 0, 0], ["Ga", "2c", "1/3", "2/3", 0.25], ["Zr", "2d", "2/3", "1/3", 0.25], ["Cl", "12i", 0.0472, 0.3962, 0.6366]], "relaxed_in": "r²SCAN+rVV10", "starting_structure": "a calculated one from the Alexandria database"}, "ground_state": {"method": "r²SCAN+rVV10", "program": "dft", "energy_above_hull_meV_per_atom": 72, "magnetic_order": "none"}, "notes_on_the_results": {"notes": ["Two bands meet at the conduction bottom, to within 5 meV.", "The valence band comes within 0.02 eV of its top at a point near k = (0.33, 0.33, 0.01) too.", "Holes, whose edge lies at a point near k = (0.33, 0.33, 0.37): 10.4 mₑ in the ab plane and 140 along c, with a harmonic mean of 15.0. Their band comes within 0.02 eV of that edge at a point near k = (0.33, 0.33, 0.01). Their density-of-states mass, with all bands and valleys, is 19.8 mₑ. Two bands meet at the edge, to within 5 meV.", "A check of the slopes at some points suggests that the interpolation makes the electrons about 10% too heavy."], "on_the_method": {"known_error": "We have no test on bands as narrow as its electrons' and holes', whose masses depend strongly on the functional, and whose real carriers often hop as small polarons."}}, "run_times": {"this_property": ["r²SCAN+rVV10 single point with band energies, 4 runs (18 atoms, 32 k-points): from 24 s (bands at 103 k-points) to 53 s (bands at 320 k-points) on 16 vCPUs (Intel Xeon), summing to 2.5 min.", "r²SCAN+rVV10 single point with band energies (18 atoms, 32 k-points, bands at 1 k-point): 9 s on 4 vCPUs (Intel Xeon).", "BoltzTraP2, band interpolation and Boltzmann transport (18 atoms, 8 bands, 87 irreducible k-points): 4 s on 4 vCPUs (AMD EPYC).", "Together these used 41 vCPU-minutes."]}}